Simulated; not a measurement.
{"title": "A matched pair for the selective deposition of Mo: MoO₂Cl₂, with aniline as the inhibitor, on Mo(110) and on fluorinated Al₂O₃", "precursor": "MoO₂Cl₂ [dichlorodioxomolybdenum]", "inhibitor": "aniline", "co-reactant": "H₂ [hydrogen]", "series": ["Selective deposition: MoO₂Cl₂ [dichlorodioxomolybdenum], after aniline, on two surfaces. The first is bare Mo(110), and the second is each member in turn"], "method": "Plane-wave PAW DFT, on periodic slabs. Learned potentials quenched any glass and proposed the poses and paths, and r²SCAN+rVV10 refined the lowest, so it gives the structures, bond lengths and charges. The other functionals' energies are single points on those structures, with hybrids only where the slab has a gap. A lower pose or path may exist, and only a few sorts of first reaction were searched. On a layer those were up to three sorts at what is left of the surface, and one attack on the inhibitor.", "known_errors": "Such calculations failed our test of whether they predict a measured selectivity. A kinetic rule, which we fixed beforehand, turned their energies into a call of growth on one surface, on the other, or with no selectivity. It was right for 22 of 50 published cases (44%), where always saying “no selectivity” is right for 25. Of the 25 selective cases it got 6 and had 3 backwards, and it called 9 of the other 25 selective. Where all the functionals agreed it was right for 19 of 38. On 24 further cases it got 11, as does that same guess. This tests the slabs, the energies and that rule together, and says nothing of any one energy's accuracy. The simpler comparisons of rates that are given here weren't tested themselves, and neither they nor the methods' agreement should be read as a forecast of whether or where a film grows. Each surface is one small, ideal patch, which is taken to stay as it is. A rate is that of the most reactive site that was found, however scarce, so a face with few such sites can seem as reactive as one with many. Steps, grain boundaries, dirt, later reactions, the precursor's decomposition in the gas and the growth of nuclei are left out, so a ratio of first steps' rates isn't a film's selectivity. This method's transition states missed our check against measurements: r²SCAN+rVV10 put 18 of 19, mostly of small molecules on silicon and metals, lower against the gas than experiments do, and was off by 0.38 eV on average (76% of their mean size, or 3.7 decades in a rate at 250 °C), and rev-vdW-DF2 by 0.30 eV (59%). A second check judged r²SCAN+rVV10's mean errors by pass marks that we fixed beforehand. Its measurements are mostly of small molecules, and its desorptions mostly of weakly bound ones, near 200 K. The 55 free-energy barriers to desorption from metals were 22% off, mostly too high, which passes, but is no better than guessing one value for all (rev-vdW-DF2 was 30% off, mostly too low, and misses). Without Au and Ag r²SCAN+rVV10's error is 32%, which would miss. The 31 on bare oxides and graphite were 18% off, which passes (rev-vdW-DF2 was 29% off, and misses). The 20 prefactors of desorption were 1.5 decades off, mostly too high, which only just passes, but is no better than guessing one value for all. The 16 free-energy barriers to a first reaction on metals were 26% off, mostly too low, which misses (rev-vdW-DF2 was 26% off, mostly too low, and misses). The 14 free-energy barriers to a layer's decomposition on metals were 51% off, mostly too high, which misses, and is no better than guessing one value for all (rev-vdW-DF2 was 50% off, and misses). The worst was four times too high, in a perfect layer that left its fragments no free site, and 3 more layers gave no value. The 10 chances that a precursor reacts at a collision were 4.2 decades off, too high in 8, which misses, and is no better than guessing one value for all (rev-vdW-DF2 was 4.0 decades off, too high in 8, and misses). About half of those references are our estimates from the dose that saturates a face, whereas the calculation is for its best site. The 12 chances that H₂ or CH₄ reacts at a collision with a metal were 1.6 decades off, too high in 12, which passes (rev-vdW-DF2 was 1.0 decades off, too high in 10, and passes). The 43 full layers' densities were 27% off, which misses. On metals the outcome was right for 42 of 43 molecules that react on heating, and 18 of 27 that leave whole, which misses. Another 5 of its slowest cases hadn't ended. No rate was checked for a precursor of Mo, Ru or Hf, on a native oxide, or for any precursor on a layer. The fluorinated Al₂O₃ slab isn't in its lowest form. The values here count from the slab as it was prepared, unless they say otherwise.", "definitions": "Energies are electronic ones, in eV, with no zero-point term. A binding energy, a top and a reaction energy count from the surface and the molecule apart, and are negative where they lie lower. A reaction's top is its highest saddle, or what stands in for one, and its products may lie higher still. Its barrier is that top above the whole molecule's bound state, as it's given. No barrier was searched between that state and the gas or a path's start, so the desorption barrier is taken as the binding's size. A reaction's values are those of the site where its path was followed, and its product may lie lower at another. A table of the fastest reaction's rates takes each method's own fastest at each temperature. But on a layer each reaction's way in from the gas was followed too, and gives the top where it's the harder step. A layer's loss counts from the intact layer, with any co-reactant apart. It's that of one of the better-held molecules, so a weaker one may go sooner, and the last ones later. A method that has no value for it is given r²SCAN+rVV10's in the fates. Those and the uptakes are a freshly dosed layer's, before any co-reactant. A star marks what is bound to the surface, and ·H a molecule or ligand that has taken up a hydrogen.", "rates": {"about": "Rates are by transition-state theory, from each named method's energies on r²SCAN+rVV10's structures, with a value for each temperature. The spread is the range of the methods' logarithms. rev-vdW-DF2 and optB88-vdW are close kin, so their agreement shows little. Gases are ideal, with their translation, rigid rotation, symmetry number and spin. Calculated vibrations are r²SCAN+rVV10's harmonic ones, of the whole molecule and of the surface's light atoms that it engages. A small imaginary one counts as real, and any under 50 cm⁻¹ is raised to that. Vibrations from the clean face are r²SCAN+rVV10's harmonic ones for the same sort of state without the inhibitor, so they leave out any entropy that crowding takes. Estimated vibrations come from a rule of ours, which turns a gas's rigid motions into soft vibrations and is fitted to calculated ones, so their prefactors are only typical ones. On 919 calculated states, most of them outside that fit, it misses the free energy's thermal part by 12% on average (about 13-fold in a rate at 280 °C), and by far more with bulky ligands, so it's shifted to match a like calculated state where there is one. Every site is taken to cover 0.2 nm², to match the calculated one, to ignore its neighbours and to trap each molecule that strikes it while it's empty. Desorption follows from that by detailed balance. “At once” marks a constant over kT/h, about 10¹³ s⁻¹, where this theory fails and no spread is given. A reaction's rate is how fast an unreacted site is converted for good, if that were its only reaction. A product can fall back until its by-product leaves, or until a further step uses it up, which is assumed to take a second. Only the time that a site spends unreacted is counted, so a rate can exceed that step's. A reaction with no barrier, whose product lies below the bound molecule, is taken straight from the gas, with no wait as that molecule, so its rate is an upper limit. A layer's group that leaves as a molecule counts as lost only once it's in the gas. An H atom that splits off an arriving molecule on a metal is assumed not to return. The rate includes the wait for a molecule, so it can't exceed the collisions, and methods that all reach that limit may still differ on the barrier. Tunnelling, other conformers and a weakly bound molecule's free gliding are left out, so the spread isn't the whole error. These are single steps on an ideal face, and not rates of growth.", "celsius": [250, 400, 550], "pressures_Pa": {"precursor": 10, "inhibitor": 100, "co-reactant": 100}}, "surfaces": {"Mo(110)": {"is": "bare Mo(110)", "work_function_eV": {"r²SCAN+rVV10": 4.74}}, "fluorinated Al₂O₃": {"is": "amorphous Al₂O₃ with 7.2 F per nm²", "note": "This is one patch of 1.1 nm² of one glass, whose sites differ from each other and from other patches'.", "slab's_band_edges_from_the_vacuum_eV": {"r²SCAN+rVV10": {"highest_filled": -8.38, "lowest_empty": -3.87}, "HSE06-D3(BJ)": {"highest_filled": -9.28, "lowest_empty": -3.71}}}}, "precursor_on_the_clean_surfaces": {"Mo(110)": {"cell": "1.12 nm², 64 atoms before the gas, 3×3 k-points and 540 eV", "doubts": ["Some of these results are doubtful; see the notes after them."], "whole_molecule": {"held_by": "4 bonds between its Mo and the face's Mo, 4 bonds between its O and the face's Mo and 5 bonds between its Cl and the face's Mo", "shortest_distances_Å": {"its Mo to the face's Mo": 2.39, "its O to the face's Mo": 1.91, "its Cl to the face's Mo": 2.51}, "its_most_stretched_bond": "Mo–Cl, by 27%", "bader_charge_of_the_bound_molecule_e": -2.42, "binding_energy_eV": {"r²SCAN+rVV10": -5.06, "rev-vdW-DF2": -4.54, "optB88-vdW": -4.52, "spread": "0.54 eV (11%)"}, "vibrations": "calculated", "desorption": {"log10_prefactor_per_second_at_400_C": 17.6, "log10_rate_constant_per_second": {"r²SCAN+rVV10": [-30.1, -19.5, -12.7], "rev-vdW-DF2": [-25.1, -15.5, -9.5], "optB88-vdW": [-24.9, -15.4, -9.4], "spread": [5.2, 4.1, 3.3]}}}, "fastest_reaction_by_r²SCAN+rVV10_at_400_C": {"equation": "MoO₂Cl₂ → MoO₂Cl* + Cl*", "doubts": ["Some of these results are doubtful; see the notes after them."], "sort": "scission of its Mo–Cl bond", "bader_charge_of_the_gas's_atoms_at_its_end_e": -2.71, "reaction_energy_eV": {"r²SCAN+rVV10": -5.98, "rev-vdW-DF2": -5.35, "optB88-vdW": -5.3, "spread": "0.68 eV (11%)"}, "vibrations": "calculated", "notes_on_the_results": {"doubts": ["No barrier was found on the path to its product, so its rate is an upper limit.", "Its reaction energy is that of a lower form of the product, to which no way was calculated."]}}, "log10_rate_of_the_fastest_reaction_per_site_per_second": {"r²SCAN+rVV10": [4.2, 4.2, 4.1], "rev-vdW-DF2": [4.2, 4.2, 4.1], "optB88-vdW": [4.2, 4.2, 4.1], "spread": [0.0, 0.0, 0.0]}, "other_reactions": [{"equation": "MoO₂Cl₂ → MoOCl* + O* + Cl*, in which further bonds part too", "doubts": ["Some of these results are doubtful; see the notes after them."], "r²SCAN+rVV10": {"reaction_energy_eV": -6.15}, "notes_on_the_results": {"doubts": ["Another proposed path, which might be lower, came to nothing in DFT.", "One of its bonds parts where no saddle was located, so its saddle is that of another stage.", "Bonds other than its own changed too, and the energies include that."]}}], "notes_on_the_results": {"doubts": ["The bound molecule has a bond far longer than in the gas (Mo–Cl, by 27%), so it's only loosely called whole.", "The single point of the bound molecule has a force of 0.18 eV/Å, where the run that made its structure had 0.02. That run had no spin, and the single point has moments."]}}, "fluorinated Al₂O₃": "It isn't given here."}, "inhibitor_on_the_clean_surfaces": {"Mo(110)": {"cell": "1.12 nm², 64 atoms before the gas, 3×3 k-points and 510 eV", "whole_molecule": {"held_by": "10 bonds between its C and the face's Mo and 1 bond between its N and the face's Mo", "shortest_distances_Å": {"its C to the face's Mo": 2.2, "its N to the face's Mo": 2.3}, "its_most_stretched_bond": "C–C, by 5%", "bader_charge_of_the_bound_molecule_e": -0.97, "binding_energy_eV": {"r²SCAN+rVV10": -3.47, "rev-vdW-DF2": -3.16, "optB88-vdW": -2.94, "spread": "0.53 eV (15%)"}, "vibrations": "calculated", "desorption": {"log10_prefactor_per_second_at_400_C": 18.8, "log10_rate_constant_per_second": {"r²SCAN+rVV10": [-14.3, -6.9, -2.2], "rev-vdW-DF2": [-11.3, -4.6, -0.3], "optB88-vdW": [-9.2, -2.9, 1.0], "spread": [5.1, 4.0, 3.2]}}}, "fastest_reaction_by_r²SCAN+rVV10_at_400_C": {"equation": "aniline → NHPh* + H*, by N–H scission", "doubts": ["Some of these results are doubtful; see the notes after them."], "sort": "scission of its N–H bond", "lengths_at_its_top_Å": {"N–H, parting": 1.4}, "bader_charge_of_the_gas's_atoms_at_its_end_e": -1.69, "barrier_eV": {"r²SCAN+rVV10": 0.92, "rev-vdW-DF2": 0.9, "optB88-vdW": 0.92, "spread": "0.02 eV (2%)"}, "top_eV": {"r²SCAN+rVV10": -2.55, "rev-vdW-DF2": -2.26, "optB88-vdW": -2.02, "spread": "0.53 eV (21%)"}, "reaction_energy_eV": {"r²SCAN+rVV10": -3.72, "rev-vdW-DF2": -3.34, "optB88-vdW": -3.16, "spread": "0.56 eV (15%)"}, "vibrations": "calculated", "log10_prefactor_per_second_at_400_C": 13.5, "notes_on_the_results": {"doubts": ["By r²SCAN+rVV10 at 400 °C its H could return within a second, so its rate holds only if that H is carried off.", "Its reaction energy is that of a lower form of the product, to which no way was calculated."]}}, "log10_rate_of_the_fastest_reaction_per_site_per_second": {"r²SCAN+rVV10": [5.3, 5.3, 5.3], "rev-vdW-DF2": [5.3, 5.3, 5.3], "optB88-vdW": [5.3, 5.3, 5.3], "spread": [0.0, 0.0, 0.0]}, "other_reactions": [{"equation": "aniline → C₆H₆N* + H*, by C–H scission", "r²SCAN+rVV10": {"reaction_energy_eV": -3.48}}]}, "fluorinated Al₂O₃": {"cell": "1.11 nm², 103 atoms before the gas, 1×1 k-points and 570 eV", "doubts": ["Some of these results are doubtful; see the notes after them."], "whole_molecule": {"held_by": "1 bond between its N and the face's Al", "shortest_distances_Å": {"its N to the face's Al": 2.03}, "its_most_stretched_bond": "N–C, by 5%", "bader_charge_of_the_bound_molecule_e": 0.07, "binding_energy_eV": {"r²SCAN+rVV10": -2.01, "rev-vdW-DF2": -1.87, "optB88-vdW": -2.09, "HSE06-D3(BJ)": -2.12, "ωB97M-V": -2.11, "spread": "0.25 eV (12%)"}, "vibrations": "calculated", "desorption": {"log10_prefactor_per_second_at_400_C": 18.0, "log10_rate_constant_per_second": {"r²SCAN+rVV10": [0.2, 4.2, 6.7], "rev-vdW-DF2": [1.5, 5.2, 7.5], "optB88-vdW": [-0.6, 3.6, 6.2], "HSE06-D3(BJ)": [-0.8, 3.4, 6.0], "ωB97M-V": [-0.8, 3.4, 6.1], "spread": [2.3, 1.8, 1.5]}}}, "fastest_reaction_by_r²SCAN+rVV10_at_400_C": {"equation": "F* + aniline → NHPh* + HF", "sort": "condensation of its N–H with the face's F", "lengths_at_its_top_Å": {"H–N, parting": 1.56, "H–F, forming": 1.01, "N–Al, forming": 1.87}, "barrier_eV": {"r²SCAN+rVV10": 2.27, "rev-vdW-DF2": 2.23, "optB88-vdW": 2.29, "HSE06-D3(BJ)": 2.25, "ωB97M-V": 2.34, "spread": "0.11 eV (5%)"}, "top_eV": {"r²SCAN+rVV10": 0.26, "rev-vdW-DF2": 0.36, "optB88-vdW": 0.2, "HSE06-D3(BJ)": 0.13, "ωB97M-V": 0.23, "spread": "0.23 eV (88%)"}, "reaction_energy_with_the_by_product_in_the_gas_eV": {"r²SCAN+rVV10": 0.68, "rev-vdW-DF2": 0.7, "optB88-vdW": 0.57, "HSE06-D3(BJ)": 0.45, "ωB97M-V": 0.55, "spread": "0.25 eV (37%)"}, "desorption_barrier_of_the_by_product_eV": {"r²SCAN+rVV10": 0.43, "rev-vdW-DF2": 0.36, "optB88-vdW": 0.4, "HSE06-D3(BJ)": 0.36, "ωB97M-V": 0.36, "spread": "0.07 eV (16%)"}, "vibrations": "calculated", "log10_prefactor_per_second_at_400_C": 13.0}, "log10_rate_of_the_fastest_reaction_per_site_per_second": {"r²SCAN+rVV10": [-8.5, -3.4, -1.8], "rev-vdW-DF2": [-7.8, -3.3, -2.4], "optB88-vdW": [-8.4, -3.5, -1.4], "HSE06-D3(BJ)": [-7.9, -3.2, -1.0], "ωB97M-V": [-8.8, -3.8, -1.6], "spread": [1.0, 0.6, 1.4]}, "other_reactions": [{"equation": "aniline → NHPh* + H*, by N–H scission", "r²SCAN+rVV10": {"reaction_energy_eV": -0.4}, "notes_on_the_results": {"doubts": ["At 400 °C its product mostly falls back."]}}], "notes_on_the_results": {"doubts": ["The face has rearranged under the bound molecule, in that 1 of its Al–F bonds parted. The binding includes that, and no barrier to it was searched for."]}}}, "inhibitor_layers": {"Mo(110)": {"form": "a layer of C₆H₆N from aniline, held by N–Mo and C–Mo bonds (aniline → C₆H₆N* + ½ H₂)", "molecules_in_the_cell": 4, "molecules_per_nm2": 2.6, "height_Å": 2.8, "bonds_to_the_face": {"N–Mo": {"for_each_molecule": 2.2, "mean_Å": 2.29}, "C–Mo": {"for_each_molecule": 9.5, "mean_Å": 2.43}}, "share_of_the_face_hidden_from_above": 0.93, "widest_opening_from_above_Å": 1.1, "widest_opening_with_one_missing_Å": 4.7, "energy_of_adding_the_first_eV": {"r²SCAN+rVV10": -3.3, "rev-vdW-DF2": -3.06, "optB88-vdW": -2.84, "spread": "0.46 eV (14%)"}, "loss_by_H₂": {"equation": "C₆H₆N* + H₂ → aniline + H*", "doubts": ["Some of these results are doubtful; see the notes after them."], "top_eV": {"r²SCAN+rVV10": 1.12, "rev-vdW-DF2": 1.14, "optB88-vdW": 1.23, "spread": "0.11 eV (10%)"}, "note": "In r²SCAN+rVV10 its top is crossed far faster than this, and the rate is set by the escape of what leaves.", "reaction_energy_with_the_by_product_adsorbed_eV": {"r²SCAN+rVV10": -0.27, "rev-vdW-DF2": -0.11, "optB88-vdW": -0.04, "spread": "0.23 eV (85%)"}, "reaction_energy_with_the_by_product_in_the_gas_eV": {"r²SCAN+rVV10": 2.42, "rev-vdW-DF2": 2.2, "optB88-vdW": 2.02, "spread": "0.40 eV (17%)"}, "the_same_with_the_product_settled_to_a_lower_form_which_the_rates_do_not_use_eV": {"r²SCAN+rVV10": 2.03, "rev-vdW-DF2": 1.83, "optB88-vdW": 1.66, "spread": "0.37 eV (18%)"}, "vibrations": "calculated", "notes_on_the_results": {"doubts": ["A stretch of its way has no located saddle, and a higher one may lie there.", "One of its bonds parts where no saddle was located, so its saddle is that of another stage.", "The layer is crowded, in that its weakest molecule gains 0.5 eV less than a lone one in r²SCAN+rVV10. Any one molecule's loss can relieve that, so a fast loss may only thin the layer."]}}}, "fluorinated Al₂O₃": {"form": "a layer of whole aniline molecules (aniline → aniline*)", "doubts": ["Some of these results are doubtful; see the notes after them."], "molecules_in_the_cell": 1, "molecules_per_nm2": 0.9, "height_Å": 1.7, "bonds_to_the_face": {"N–Al": {"for_each_molecule": 1.0, "mean_Å": 2.03}}, "share_of_the_face_hidden_from_above": 0.36, "widest_opening_from_above_Å": 7.4, "energy_of_adding_the_first_eV": {"r²SCAN+rVV10": -2.0, "rev-vdW-DF2": -1.87, "optB88-vdW": -2.1, "HSE06-D3(BJ)": -2.12, "ωB97M-V": -2.11, "spread": "0.25 eV (12%)"}, "notes_on_the_results": {"doubts": ["The layer that we call full hides 36% of the face, not counting the face's own groups, and has an opening 7.4 Å wide. One more molecule can be added, and only our criterion on its energy stops the layer there."]}}}, "precursor_on_a_full_layer": {"Mo(110)": {"cell": "1.54 nm², with 140 atoms in the slab and its layer, 2×2 k-points and a cutoff of 540 eV", "doubts": ["Some of these results are doubtful; see the notes after them."], "whole_molecule": {"held_by": "the charge that it has traded with the surface, with hydrogen bonding of its O to an inhibitor's H", "shortest_distances_Å": {"its O to an inhibitor's H": 1.97}, "height_of_its_Mo_above_the_undisturbed_layer's_highest_heavy_atom_Å": 2.9, "bader_charge_of_the_bound_molecule_e": -0.64, "binding_energy_eV": {"r²SCAN+rVV10": -1.15, "rev-vdW-DF2": -0.97, "optB88-vdW": -1.16, "spread": "0.19 eV (17%)"}, "vibrations": "estimated", "desorption": {"log10_prefactor_per_second_at_400_C": 16.4, "log10_rate_constant_per_second": {"r²SCAN+rVV10": [6.7, 8.9, 10.3], "rev-vdW-DF2": [8.4, 10.2, 11.3], "optB88-vdW": [6.6, 8.8, 10.2], "spread": [1.8, 1.4, 1.1]}}}, "fastest_reaction_by_r²SCAN+rVV10_at_400_C": {"equation": "[C₆H₅N]H* + MoO₂Cl₂ → [C₆H₅N]MoO₂Cl* + HCl, where the inhibitor's group is in square brackets", "sort": "an attack at the inhibitor's own N–H", "lengths_at_its_top_Å": {"N–H, parting": 1.59, "H–Cl, forming": 1.43, "Mo–N, forming": 1.98}, "barrier_eV": {"r²SCAN+rVV10": 1.6, "rev-vdW-DF2": 1.59, "optB88-vdW": 1.64, "spread": "0.05 eV (3%)"}, "reaction_energy_with_the_by_product_in_the_gas_eV": {"r²SCAN+rVV10": 0.08, "rev-vdW-DF2": 0.19, "optB88-vdW": 0.11, "spread": "0.11 eV"}, "desorption_barrier_of_the_by_product_eV": {"r²SCAN+rVV10": 0.6, "rev-vdW-DF2": 0.52, "optB88-vdW": 0.55, "spread": "0.08 eV (13%)"}, "vibrations": "estimated", "log10_prefactor_per_second_at_400_C": 11.5}, "log10_rate_of_the_fastest_reaction_per_site_per_second": {"r²SCAN+rVV10": [-3.3, -5.0, -4.3], "rev-vdW-DF2": [-7.8, -6.3, -5.3], "optB88-vdW": [-6.5, -5.3, -4.5], "spread": [4.5, 1.3, 1.0]}, "other_reactions": [{"equation": "MoO₂Cl₂ → MoOCl₂* + O*", "doubts": ["Some of these results are doubtful; see the notes after them."], "notes_on_the_results": {"doubts": ["At 400 °C its product mostly falls back.", "The search moved inhibitors by up to 1.8 Å across the face, and the energies include that. No barrier to those moves was calculated, so the layer may block more than this shows."]}}], "notes_on_the_results": {"doubts": ["The bound precursor is partly or wholly an ion, with no bond to the face or the layer. Such ions repel, so this binding holds only for about one to a cell, and doesn't show that they would fill the sites. No hybrid checked that transfer of charge, which semilocal functionals tend to overstate."]}}}, "precursor_on_a_layer_with_one_molecule_missing": {"Mo(110)": {"cell": "1.54 nm², with 127 atoms in the slab and its layer, 2×2 k-points and a cutoff of 540 eV", "not_searched": ["No further reaction was searched, since in the learned potential the precursor reacts freely with the face itself."], "whole_molecule": {"held_by": "bonding of its Mo to the face's Mo, bonding of its O to the face's Mo and bonding of its Cl to the face's Mo", "shortest_distances_Å": {"its Mo to the face's Mo": 2.38, "its O to the face's Mo": 2.07}, "height_of_its_Mo_above_the_undisturbed_layer's_highest_heavy_atom_Å": -0.3, "bader_charge_of_the_bound_molecule_e": -2.29, "binding_energy_eV": {"r²SCAN+rVV10": -5.66, "rev-vdW-DF2": -5.1, "optB88-vdW": -5.16, "spread": "0.56 eV (10%)"}, "vibrations": "estimated", "desorption": {"log10_prefactor_per_second_at_400_C": 18.2, "log10_rate_constant_per_second": {"r²SCAN+rVV10": [-35.3, -23.4, -15.8], "rev-vdW-DF2": [-29.9, -19.2, -12.4], "optB88-vdW": [-30.5, -19.6, -12.8], "spread": [5.4, 4.2, 3.4]}}}, "fastest_reaction_by_r²SCAN+rVV10_at_400_C": {"equation": "MoO₂Cl₂ → MoO₂Cl* + Cl*", "doubts": ["Some of these results are doubtful; see the notes after them."], "sort": "scission of its Mo–Cl bond", "lengths_at_its_top_Å": {"Mo–Cl, parting": 2.71}, "barrier_eV": {"r²SCAN+rVV10": 0.11, "rev-vdW-DF2": 0.15, "optB88-vdW": 0.15, "spread": "0.04 eV (36%)"}, "top_eV": {"r²SCAN+rVV10": -5.55, "rev-vdW-DF2": -4.96, "optB88-vdW": -5.02, "spread": "0.59 eV (11%)"}, "reaction_energy_eV": {"r²SCAN+rVV10": -5.62, "rev-vdW-DF2": -5.02, "optB88-vdW": -5.02, "spread": "0.60 eV (11%)"}, "vibrations": "from the clean face and estimated", "log10_prefactor_per_second_at_400_C": 13.2, "notes_on_the_results": {"doubts": ["By r²SCAN+rVV10 at 400 °C its product mostly falls back, so its rate rests on the assumed further step, and would be higher if that is quicker, as when its parts move apart on the metal or one of them desorbs."]}}, "log10_rate_of_the_fastest_reaction_per_site_per_second": {"r²SCAN+rVV10": [-0.4, -0.3, -0.3], "rev-vdW-DF2": [-0.8, -0.6, -0.5], "optB88-vdW": [-1.3, -1.0, -0.8], "spread": [0.9, 0.7, 0.5]}}, "fluorinated Al₂O₃": "The cell holds one molecule, so this is the clean surface."}, "run_times": {"about": "Measured hours of all the calculations that this pair draws on, most of which other records share. A card is a GPU.", "programs": ["dft", "dft", "PET-MAD-S 1.6.0", "simple-dftd3 1.7"], "r²SCAN+rVV10": {"core_hours": 1012.76, "card_hours": 0.94}, "rev-vdW-DF2": {"core_hours": 133.66}, "optB88-vdW": {"core_hours": 126.13}, "HSE06-D3(BJ)": {"core_hours": 29.24, "card_hours": 0.01}, "ωB97M-V": {"core_hours": 69.18, "card_hours": 0.01}, "searches, and other runs": {"core_hours": 353.76, "card_hours": 0.21}}}